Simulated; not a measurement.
{"formula": "BaAu10Sn", "space_group": "Pmmm", "property": "Mössbauer parameters", "of": {"nucleus": "197Au"}, "method": {"name": "r²SCAN", "program": "dft", "known_error": "Those of linear gold(I) were 11 to 38% too small, and those of square-planar gold(III) up to 1.9 mm/s off, most of all where the measured one is near zero."}, "notes": ["Spin–orbit coupling is left out, which can move the gradients at and beside Au and Sn. In our tests it moved some heavy elements' by next to nothing, and Bi's in Bi₂Se₃ by over half."], "values": {"sites": {"Au1": {"isomer_shift_mm_per_s": null, "quadrupole_splitting_mm_per_s": 2.46, "Vzz_1e21_V_per_m2": 21.9, "asymmetry": 0.61, "Vzz_axis": "along b"}, "Au2": {"isomer_shift_mm_per_s": null, "quadrupole_splitting_mm_per_s": -3.01, "Vzz_1e21_V_per_m2": -27.6, "asymmetry": 0.39, "Vzz_axis": "along c"}, "Au3": {"isomer_shift_mm_per_s": null, "quadrupole_splitting_mm_per_s": -2.27, "Vzz_1e21_V_per_m2": -21.2, "asymmetry": 0.22, "Vzz_axis": "along a"}, "Au4": {"isomer_shift_mm_per_s": null, "quadrupole_splitting_mm_per_s": -2.59, "Vzz_1e21_V_per_m2": -23.6, "asymmetry": 0.44, "Vzz_axis": "along a"}, "Au5": {"isomer_shift_mm_per_s": null, "quadrupole_splitting_mm_per_s": 2.77, "Vzz_1e21_V_per_m2": 23.9, "asymmetry": 0.76, "Vzz_axis": "at 62° to its shortest bond (to Au)"}}}, "structure": {"cell": {"a": 4.676, "b": 5.653, "c": 9.732}, "sites": [["Ba", "1a", 0, 0, 0], ["Au", "1d", 0.5, 0, 0.5], ["Au", "1f", 0.5, 0.5, 0], ["Au", "2q", 0, 0, 0.3443], ["Au", "2r", 0, 0.5, 0.1978], ["Au", "4v", 0.5, 0.2455, 0.2464], ["Sn", "1g", 0, 0.5, 0.5]], "relaxed_in": "r²SCAN", "starting_structure": "a calculated one from the Alexandria database"}, "ground_state": {"method": "r²SCAN", "program": "dft", "energy_above_hull_meV_per_atom": 58, "magnetic_order": "none"}, "notes_on_the_results": {"notes": ["The parameters are for atoms at rest. Velocities are for the γ ray of 77.3 keV. The splitting has the sign of eQVzz, for the ground level's tabulated quadrupole moment Q of +547 mb (Stone, IAEA, INDC(NDS)-0833, 2021). A site's number counts its element's sites in the structure's order.", "At Au1 the isomer shift comes out as +0.35 mm/s.", "At Au2 the isomer shift comes out as +1.35 mm/s.", "At Au3 the isomer shift comes out as +0.75 mm/s.", "At Au4 the isomer shift comes out as +1.78 mm/s.", "At Au5 the isomer shift comes out as +0.89 mm/s.", "By Löwdin's projections in the DFT code, Au2's d orbitals hold 9.74 electrons, and dxy + dx²−y² − (dxz + dyz)/2 − dz² is +0.04, with z along the axis of Vzz; Au4's d orbitals hold 9.73 electrons, and dxy + dx²−y² − (dxz + dyz)/2 − dz² is +0.01, with z along the axis of Vzz; Au5's d orbitals hold 9.74 electrons, and dxy + dx²−y² − (dxz + dyz)/2 − dz² is −0.03, with z along the axis of Vzz. These counts move charge from anions to cations, so they compare only between sites with like neighbours, and to about 0.03 electron. A positive imbalance makes Vzz more positive, but uneven p orbitals, which aren't counted, often outweigh it.", "The isomer shift is against a source in Pt, from the density at the nucleus by a straight line that is fitted to the measured shifts of 12 sites. It misses those by nearly a fifth of their range, so the shift isn't given as a value."]}, "run_times": {"this_property": ["r²SCAN single point with electric field gradients (12 atoms, 770 k-points): 2.9 min on 4 vCPUs (Intel Xeon).", "r²SCAN single point with electric field gradients on a coarser k-mesh as a check (12 atoms, 360 k-points): 1.9 min on 4 vCPUs (Intel Xeon).", "r²SCAN single point (12 atoms, 360 k-points): 17 s on 16 vCPUs (AMD EPYC).", "Together these used 24 vCPU-minutes."]}}